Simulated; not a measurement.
{"formula": "CdGeP2", "space_group": "I-42d", "property": "relaxed structure and ground state", "method": {"name": "HSEsol", "program": "dft", "in_general": "The crystal is relaxed with density functional theory in a plane-wave PAW code, using HSEsol, a hybrid of PBEsol with a quarter of exact exchange at short range, with spin. DFT starts from a learned potential's guess (PET-MAD or PET-OMat) where that lies near the starting structure, and from the starting structure too where the guess goes far. A few collinear magnetic orders are tried wherever a moment survives, and the relaxation keeps the starting symmetry unless such an order lowers it. All this is at 0 K, for perfectly ordered crystals, without zero-point energy, spin–orbit coupling, a Hubbard U or long-range dispersion forces. Here r²SCAN relaxes each crystal first and searches its magnetic orders. HSEsol then relaxes it again on a coarser k-mesh, and its energy is corrected to the usual mesh by the change that r²SCAN shows between the two. In HSE06, where we tested it, that leaves an error of about 2 meV per atom in an insulator, and up to 20 in a metal. Where both functionals give a crystal no moments and a gap of over 0.15 eV, and r²SCAN shows that the coarser mesh displaces its structure, that is corrected in the same way.", "caveats": ["HSEsol keeps HSE06's screening length, which HSE06's authors chose partly by its agreement with 13 solids' measured band gaps, and this crystal may have been among them."]}, "structure": {"cell": {"a": 5.701, "c": 10.768}, "sites": [["Cd", "4a", 0, 0, 0], ["Ge", "4b", 0, 0, 0.5], ["P", "8d", 0.2826, 0.25, 0.125]], "relaxed_in": "HSEsol", "starting_structure": "a measured one from the Crystallography Open Database", "before_relaxation": {"space_group": "I-42d", "cell": {"a": 5.738, "c": 10.765}, "sites": [["Cd", "4a", 0, 0, 0], ["Ge", "4b", 0, 0, 0.5], ["P", "8d", 0.2839, 0.25, 0.125]]}}, "values": {"volume_Å3_per_atom": 21.87, "density_g_per_cm3": 4.69, "formation_energy_eV_per_atom": -0.148, "band_gap_eV": 1.77, "least_direct_gap_eV": 1.77, "magnetic_order": "none"}, "measured": ["Measured at an unlisted temperature: a = 5.738 Å and c = 10.765 Å (Zeitschrift für Kristallographie 155, 319, 1981; COD 8103559). The relaxed volume is 1.3% smaller. In the measured cell, the relaxed fractional coordinates put every atom within 0.01 Å of its measured place."], "notes_on_the_results": {"notes": ["Relaxed CdGeP₂: space group I-42d, 8 atoms in the primitive cell, 21.87 Å³ per atom, 4.69 g/cm³", "Neighbours: Cd has 4 P at 2.54 Å [CdP₄ tetrahedron, angles 106 to 116°]. Ge has 4 P at 2.32 Å [GeP₄ tetrahedron]. P has 2 Ge at 2.32 Å and 2 Cd at 2.54 Å. The shortest Cd–Cd distance is 3.92 Å, Cd–Ge 3.92 Å and Ge–Ge 3.92 Å.", "Formation energy: −0.148 eV per atom, from hcp Cd (space group P6_3/mmc), Ge (space group Fd-3m) and black P (space group Cmce; measured enthalpies start from red P or else from white P, which lies higher).", "Magnetism: no moments.", "r²SCAN had relaxed the crystal to 22.45 Å³ per atom.", "Band gap (HSEsol): 1.77 eV, direct, at Γ. On this structure r²SCAN's gap is 1.43 eV, and direct."]}, "run_times": {"this_calculation": ["r²SCAN single point, 4 runs (8 atoms): from 3 s (32 k-points) to 33 s (75 k-points, spin-polarised) on 4 vCPUs, summing to 49 s.", "r²SCAN relaxation (8 atoms, 75 k-points, 4 steps): 29 s on 4 vCPUs (Intel Xeon 6975P-C).", "HSEsol relaxation (8 atoms, 32 k-points, 4 steps): 48 s on 16 vCPUs (AMD EPYC).", "r²SCAN single point with band energies, 2 runs (8 atoms, 75 k-points): 10 s (bands at 38 k-points) and 12 s (bands at 16 k-points) on 4 vCPUs.", "HSEsol single point with band energies (8 atoms, 5×5×5 k-mesh, bands at 2 k-points): 33 s on 16 vCPUs (AMD EPYC).", "Together these used 28 vCPU-minutes."]}}